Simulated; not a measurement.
{"series": "Interstitial Cu at the dislocations of BAs", "what_changes": "the dislocation", "about": "These values are gathered from the members' own records, and the series may have further members that aren't given here. A pair of members is compared in the methods that have both. The methods disagree on it if two put it in opposite orders, each by more than any stated margin, and it's otherwise too close to tell if one is within that margin. Signs are counted likewise. A percentage is null where the mean size is within the margin. Agreement between methods doesn't show that they're right.", "quantities": [{"quantity": "the binding energy at the best place found, with the Fermi level at mid-gap unless a note says otherwise, in eV (positive for attraction)", "methods_and_checks": ["Plane-wave PAW DFT, on periodic arrays of dislocations 1 to 4 nm apart. r²SCAN relaxed the structures, and the other methods are single points. This kind of calculation missed its small check against measurements. In Si, r²SCAN binds neutral O 44% and neutral B 90% more strongly than measured, and neutral Au 53% more weakly, though measurements average over sites. A weaker check of sites, mostly against images of nitride alloys, passed with 9 of 10: in eight cases in GaN, AlN and diamond (four from one experiment) r²SCAN puts the solute on the observed side of the core, as its size alone would, and in GaN it picks the dislocation that gathers more Al, but not the one that gathers more Mg. Binding energies in other hosts, and the charge levels, are unchecked."], "members": [{"member": "90° Shockley partial (As core; double period)", "note": "Its charge is −1 at the core and +1 in the perfect crystal. Its Fermi level is 15% of the way up the gap. Its record lists doubts."}, {"member": "90° Shockley partial (B core; double period)", "note": "Its charge is +1 at the core and +1 in the perfect crystal. In r²SCAN the clean cell would itself take up charge at that Fermi level, so the neutral line isn't the true reference there. Its record lists other doubts.", "r²SCAN": 1.79, "HSE06": 1.75, "dielectric-dependent r²SCAN hybrid": 1.8}, {"member": "30° Shockley partial (As core)", "note": "Its charge is −1 at the core and +1 in the perfect crystal. In r²SCAN the clean cell would itself take up charge at that Fermi level, so the neutral line isn't the true reference there. Its record lists other doubts.", "r²SCAN": 1.92, "HSE06": 1.78, "dielectric-dependent r²SCAN hybrid": 1.88}, {"member": "30° Shockley partial (B core)", "note": "Its charge is +1 at the core and +1 in the perfect crystal. In r²SCAN the clean cell would itself take up charge at that Fermi level, so the neutral line isn't the true reference there. Its record lists other doubts.", "r²SCAN": 1.32, "HSE06": 1.35, "dielectric-dependent r²SCAN hybrid": 1.34}]}]}